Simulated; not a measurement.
{"formula": "SrPdP", "space_group": "P2_13", "property": "optical response and colour of a metal", "method": {"name": "r²SCAN", "program": "dft", "known_error": "In our tests on 21 metals, its reflectance near 633 nm missed the measured one by 4 percentage points in the median, but by 19 to 28 in copper, TiN and AuAl₂, and in an earlier test by 38 in VN."}, "notes": ["The spectrum is that of independent particles, without local fields or spin–orbit coupling. The free electrons' damping isn't calculated, but taken as 0.1 eV. The transitions between bands are smeared by 0.1 eV, and their lifetimes, which would smooth peaks and dips, are left out.", "A reflectance is a flat surface's at normal incidence, and the colour is that of its mirror reflection in daylight. They and ε are means over polarisations. The film is free-standing and has that mean ε, and the sunlight is AM1.5G. The sphere is far smaller than the wavelength, and a value for a range is a mean over photon energy. The dip is the lowest clear local minimum from 390 to 750 nm, and its place is only rough."], "caution": "Some of these results are doubtful; see the notes after them.", "values": {"unscreened_plasma_energy_of_free_electrons_eV": null, "lowest_plasmon_eV": null, "interband_onset_eV": null, "reflectance_percent": {"450 nm": 37, "550 nm": 44, "633 nm": 41, "650 nm": 39}, "permittivity_at_633_nm": {"ε1": 8.6, "ε2": 13}, "dip_in_reflectance": {"wavelength_nm": 480, "reflectance_percent": 33}, "interband_ε2": {"0.5 eV": 44, "0.75 eV": 50, "1 eV": 27, "1.25 eV": 8.0, "1.5 eV": 4.0, "2 eV": 14, "3 eV": 9.8, "5 eV": 4.9}, "colour_CIELAB": {"L*": 71, "a*": 1, "b*": 8, "C*": 8}, "sunlight_absorbed_by_an_opaque_piece_percent": 55, "daylight_through_a_10_nm_film_percent": 36, "absorption_of_a_small_sphere_in_water_um2_per_um3": {"400 to 700 nm": 17, "700 to 1350 nm": 10}, "mean_interband_ε2_from_800_to_2500_nm": 26}, "structure": {"cell": {"a": 6.425}, "sites": [["Sr", "4a", 0.1018, 0.1018, 0.1018], ["Pd", "4a", 0.4074, 0.4074, 0.4074], ["P", "4a", 0.8219, 0.8219, 0.8219]], "relaxed_in": "r²SCAN", "starting_structure": "a calculated one from the Alexandria database"}, "ground_state": {"method": "r²SCAN", "program": "dft", "energy_above_hull_meV_per_atom": 17, "magnetic_order": "none"}, "notes_on_the_results": {"notes": ["In this method it is a semimetal, whose few free carriers depend on how the Fermi level is smeared. Their plasma energy comes out about 1.3 eV, which is too rough to count as a value, and the plasmon gets none either.", "Up to 8 eV, the mean ε₂ of the transitions between bands has local peaks of 52 at 0.6 eV, 15 at 2.1 eV, 12 at 3.4 eV and 5.1 at 5.6 eV. It is already over 1 at 0.3 eV, the lowest energy that is looked at, so no onset is given.", "Between 0.5 and 5 eV, a small sphere of it in water absorbs with its most prominent peak at 4.56 eV, where its cross-section for each volume is 83 μm² per μm³ and ε is −0.96 + 4.4i. The sphere's plasmon needs ε₁ near −3.5 and a small ε₂.", "The remaining notes are on the crystal's structure and ground state.", "The crystal lies 17 meV per atom above another structure of this formula, one built by analogy with a form of SrPdAs, in space group P6_3/mmc."]}, "run_times": {"this_property": ["r²SCAN single point with independent-particle optics (12 atoms, 250 k-points, 183 bands, k·p interpolation between the k-points): 2.8 min on 4 vCPUs (Intel Xeon)."]}}